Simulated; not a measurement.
{"formula": "Ca2B2O5", "space_group": "P2_1/c", "property": "spin–orbit splittings at the band edges", "method": {"name": "r²SCAN with spin–orbit coupling", "program": "dft", "known_error": "In our tests on 11 semiconductors with no atom heavier than tellurium, r²SCAN's split-off energies were typically 5% under the measured ones (in Carrier and Wei, arXiv:cond-mat/0403409), while its gaps are usually too narrow, and its spin splittings have had only one test against measurement (Sakano et al., arXiv:1205.3005)."}, "notes": ["The bands, and so the gap, were made self-consistent with spin–orbit coupling, with no atom moved.", "The crystal has an inversion, which with time reversal keeps every level twofold, so no band's spins are split.", "Coordinates of k are in the reciprocal axes of the conventional cell.", "The remaining notes are on the crystal's structure and ground state.", "The gap in r²SCAN is typically 20 to 30% too narrow, by our tests."], "structure": {"cell": {"a": 3.543, "b": 6.344, "c": 19.254, "beta": 92.43}, "sites": [["Ca", "4e", 0.2136, 0.0535, 0.2893], ["Ca", "4e", 0.2517, 0.1905, 0.562], ["B", "4e", 0.3231, 0.7496, 0.0824], ["B", "4e", 0.3368, 0.5362, 0.3436], ["O", "4e", 0.2123, 0.7369, 0.3521], ["O", "4e", 0.259, 0.6919, 0.0152], ["O", "4e", 0.2659, 0.6117, 0.1349], ["O", "4e", 0.2982, 0.0733, 0.7831], ["O", "4e", 0.4684, 0.5464, 0.5962]], "relaxed_in": "r²SCAN", "starting_structure": "a measured one from the Crystallography Open Database"}, "values": {"r²SCAN_gap_without_the_coupling_eV": 5.37, "r²SCAN_gap_with_the_coupling_eV": 5.37, "valence_top_at": "near k = (0, 0.42, 0)", "conduction_bottom_at": "Γ", "valence_spin_splitting_meV": 0, "valence_spin_splitting_coefficient_α_eV_Å": 0, "conduction_spin_splitting_meV": 0, "conduction_spin_splitting_coefficient_α_eV_Å": 0}, "ground_state": {"method": "r²SCAN", "program": "dft", "energy_above_hull_meV_per_atom": 0, "magnetic_order": "none"}, "notes_on_the_results": {"notes": ["Without the coupling, neither edge is a threefold level that lies clear of the other bands, so no split-off energy is given."]}, "run_times": {"this_property": ["r²SCAN+SOC single point with band energies (36 atoms, 24 k-points, with a search for the band edges over many further k-points): 50 s on 16 vCPUs (Intel Xeon)."]}}